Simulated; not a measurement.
{"formula": "MgHgSe2", "space_group": "Pmn2_1", "property": "large polarons", "method": {"name": "r²SCAN+rVV10, by Fröhlich's model and Feynman's solution of it, from the band masses, the Born charges and the vibrations at Γ, with the response to a field in r²SCAN", "program": "dft", "known_error": "In our tests on six simple semiconductors and halides, the electrons' coupling lay within 20% of the value that follows from measurements in five (listed by Devreese, arXiv:cond-mat/0004497) and was half of it in CuCl (whose measured phonon we took from memory), and holes, edges of d or f bands and compounds of Pb, Bi or Po weren't tested."}, "notes": ["Spin–orbit coupling is left out. Where an edge is made of the levels of Hg or Se, other than s levels, it can change that carrier's mass severalfold, and the other values change with the mass.", "Masses are in electron masses, at the polar phonons' energy from each band edge, and α is the Fröhlich coupling. The model leaves out short-range forces, which can trap a carrier whatever its α.", "Here k is in the reciprocal vectors of the cell that is given.", "The remaining notes are on the crystal's structure and ground state.", "Without spin–orbit coupling, a narrow gap in r²SCAN+rVV10 of a compound of Sb, Te, Hg or Tl can be too wide as well as too narrow."], "caution": "Some of these results are doubtful; see the notes after them.", "structure": {"cell": {"a": 4.28, "b": 8.49, "c": 6.04}, "sites": [["Mg", "2a", 0, 0.1226, 0], ["Hg", "2a", 0, 0.6329, 0.0058], ["Se", "2a", 0, 0.3696, 0.2439], ["Se", "2a", 0, 0.8865, 0.266]], "relaxed_in": "r²SCAN+rVV10", "starting_structure": "a calculated one from the Alexandria database"}, "values": {"electron_frohlich_coupling": null, "electron_polaron_binding_meV": null, "electron_polaron_mass_m_e": null, "hole_frohlich_coupling": null, "hole_polaron_binding_meV": null, "hole_polaron_mass_m_e": null, "mean_longitudinal_polar_phonon_meV": null}, "ground_state": {"method": "r²SCAN+rVV10", "program": "dft", "energy_above_hull_meV_per_atom": 35, "magnetic_order": "none"}, "notes_on_the_results": {"notes": ["A polar vibration is so soft that the coupling depends on small errors in the forces. The lowest polar one lies at 25 cm⁻¹, and its kinetic energy is 78% Hg and 19% Se. Adding (2.5 meV)² to the square of each vibration's energy changes the coupling by more than our limit of 8%.", "ε∞ is 6.72 and ε₀ is 12.6, and 1/ε∞ − 1/ε₀, as a mean over directions, is 0.0693. The longitudinal polar modes that screen most lie between 5 and 39 meV. One mean stands for them only roughly. Of all this, only ε∞ counts as a value.", "Electrons, at Γ: the conductivity mass is 0.12, and α uses ⟨√m⟩² = 0.12. Summed over the polar modes, α is 0.70, and with a mean phonon of 19 meV the length √(ħ/2mω) is 41.2 Å. The polaron is bound by 13.2 meV, and its mass is 0.14. None of these numbers for the electrons counts as a value, since they rest on that soft vibration.", "Holes, at the zone-boundary point k = (0, 0.5, 0): the conductivity mass is 0.55, and α uses ⟨√m⟩² = 0.82. Summed over the polar modes, α is 1.79, and with a mean phonon of 19 meV the length √(ħ/2mω) is 15.5 Å. The polaron is bound by 35.1 meV, and its mass is 0.95. With the band's anisotropy, the coupling is taken to add to the polaron's mass as α = 2.68 would in a round band. By direction and band, the masses run from about 0.22 to 5.4 or more, so one mass stands for them only roughly. None of these numbers for the holes counts as a value, since they rest on that soft vibration.", "The lowest vibration at Γ, at 18 cm⁻¹, is too near zero to tell whether the crystal would distort.", "With so narrow a calculated gap, ε∞ and a light band's mass can be far off, and the polarons' values with them."]}, "run_times": {"this_property": ["r²SCAN+rVV10 finite-difference Γ-point phonons with their ground state (8 atoms, 108 k-points): 7 s on one H100 GPU.", "r²SCAN DFPT permittivity and Born charges with their ground state (8 atoms, 108 k-points, 256-point k-mesh for the density and further k-points of its own for the field's response): 4.6 min on 4 vCPUs (Intel Xeon Platinum 8488C).", "r²SCAN+rVV10 single point with band energies, 2 runs (8 atoms, 108 k-points, bands at 56 k-points): 23 to 25 s each on 4 vCPUs (AMD EPYC).", "Together these used 21 vCPU-minutes and 7 s of an H100."]}}